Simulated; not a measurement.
{"formula": "LaMgB3O7", "space_group": "Cmme", "property": "electric field gradients and quadrupole couplings", "method": {"name": "r²SCAN", "program": "dft", "known_error": "In our tests on 74 crystals, 83 quadrupole couplings of various elements lay typically 10% from the measured ones, and within 25% four times in five, though small ones can be far off."}, "notes": ["The gradients are for atoms at rest. Vzz is the tensor's principal value of largest size. A coupling is the size of eQVzz/h, for the isotope's tabulated quadrupole moment Q (Stone, IAEA, INDC(NDS)-0833, 2021). A site's number counts its element's sites in the structure's order.", "The remaining notes are on the crystal's structure and ground state.", "The gap in r²SCAN is typically 20 to 30% too narrow, by our tests."], "caution": "Some of these results are doubtful; see the notes after them.", "values": {"sites": {"La": {"Vzz_1e21_V_per_m2": -17.0, "asymmetry": 0.96, "isotope": "139La", "quadrupole_coupling_size_MHz": 84.7, "highest_NQR_line_MHz": 16.3}, "Mg": {"Vzz_1e21_V_per_m2": -2.35, "asymmetry": 0.88, "isotope": "25Mg", "quadrupole_coupling_size_MHz": 11.3, "highest_NQR_line_MHz": 3.05}, "B1": {"Vzz_1e21_V_per_m2": 0.23, "asymmetry": 0.69, "Vzz_axis": "along c", "isotope": "11B", "quadrupole_coupling_size_MHz": 0.229, "highest_NQR_line_MHz": 0.123}, "B2": {"Vzz_1e21_V_per_m2": -0.91, "asymmetry": 0.07, "Vzz_axis": "along c (towards a neighbouring O)", "isotope": "11B", "quadrupole_coupling_size_MHz": 0.898, "highest_NQR_line_MHz": 0.449}, "O1": {"Vzz_1e21_V_per_m2": 8.19, "asymmetry": 0.23, "isotope": "17O", "quadrupole_coupling_size_MHz": 5.07, "highest_NQR_line_MHz": 1.51}, "O2": {"Vzz_1e21_V_per_m2": 6.89, "asymmetry": 0.44, "isotope": "17O", "quadrupole_coupling_size_MHz": 4.27, "highest_NQR_line_MHz": 1.24}, "O3": {"Vzz_1e21_V_per_m2": 7.96, "asymmetry": 0.97, "isotope": "17O", "quadrupole_coupling_size_MHz": 4.93, "highest_NQR_line_MHz": 1.31}}}, "structure": {"cell": {"a": 8.055, "b": 11.858, "c": 4.594}, "sites": [["La", "4e", 0.25, 0.25, 0], ["Mg", "4c", 0, 0, 0], ["B", "4b", 0.25, 0, 0.5], ["B", "8m", 0, 0.135, 0.4589], ["O", "4g", 0, 0.25, 0.3239], ["O", "8m", 0, 0.1385, 0.7629], ["O", "16o", 0.1476, 0.0755, 0.3158]], "relaxed_in": "r²SCAN", "starting_structure": "a guess, made by putting other elements into another crystal's structure, and relaxing or resizing it with learned potentials"}, "ground_state": {"method": "r²SCAN", "program": "dft", "energy_above_hull_meV_per_atom": 1, "magnetic_order": "none"}, "notes_on_the_results": {"notes": ["By Löwdin's projections, B1's p orbital along the axis of Vzz holds 0.58 electrons, and the two across it 0.59 each on average; B2's p orbital along the axis of Vzz holds 0.63 electrons, and the two across it 0.59 each on average. These counts move charge from anions to cations, so they compare only between sites with like neighbours, and to about 0.03 electron. In our tests an imbalance of under 0.2 electron followed the gradient poorly.", "Where the asymmetry is near 1, Vzz's sign and axis say little."]}, "run_times": {"this_property": ["r²SCAN single point with electric field gradients (24 atoms, 192 k-points): 7 s on 16 vCPUs (AMD EPYC).", "r²SCAN single point (24 atoms, 192 k-points): 9 s on 16 vCPUs (AMD EPYC).", "Together these used 4.3 vCPU-minutes."]}}